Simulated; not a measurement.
{"formula": "LaIr2P", "space_group": "P6_222", "property": "plasma frequency and Fermi velocity", "method": {"name": "r²SCAN", "program": "The DFT code and BoltzTraP2 26.3.1", "known_error": "In our tests on 28 metals, its plasma frequencies missed the measured ones by 13% in the median and were mostly too high, most of all in the magnets Fe and FeSn, at 1.7 and 2.6 times the measured."}, "notes": ["BoltzTraP2 interpolated the bands from 189 irreducible k-points. The sums over the Fermi surface are at 300 K, without spin–orbit coupling. The plasma frequency is Drude's, unscreened. All electrons are taken to have one mean free path λ, which isn't calculated. Correlations that make electrons heavier are left out."], "structure": {"cell": {"a": 6.065, "c": 7.085}, "sites": [["La", "3c", 0.5, 0, 0], ["Ir", "6i", 0.13, 0.26, 0], ["P", "3d", 0.5, 0, 0.5]], "relaxed_in": "r²SCAN", "starting_structure": "a calculated one, made by putting other elements into a structure from the Materials Project or the Crystallography Open Database and relaxing it with the learned potential PET-OMat"}, "values": {"plasma_frequency_eV": 2.25, "rms_fermi_velocity_1e5_m_per_s": 3.86, "resistivity_times_mean_free_path_1e-16_ohm_m2": 38.8, "lowest_plasma_frequency_eV": 1.76, "highest_plasma_frequency_eV": 2.45, "resistivity_times_mean_free_path_along_best_axis_1e-16_ohm_m2": 33.5, "resistivity_times_mean_free_path_along_worst_axis_1e-16_ohm_m2": 56.5}, "ground_state": {"method": "r²SCAN", "program": "dft", "energy_above_hull_meV_per_atom": 0, "magnetic_order": "none"}, "notes_on_the_results": {"notes": ["The plasma frequency is 2.45 eV in the ab plane and 1.76 along c, with a root mean square of 2.25. On their own k-mesh, these sums have 0.24 states per eV and atom at the Fermi level.", "The resistivity times λ is 33.5 × 10⁻¹⁶ Ω m² in the ab plane and 56.5 along c, with a harmonic mean of 38.8."]}, "run_times": {"this_property": ["r²SCAN single point with band energies (12 atoms, 294 k-points, bands at 40 k-points): 34 s on 4 vCPUs (AMD EPYC).", "r²SCAN single point with band energies, 4 runs (12 atoms, 294 k-points): from 15 s (bands at 96 k-points) to 46 s (bands at 320 k-points) on 16 vCPUs (AMD EPYC), summing to 2.3 min.", "BoltzTraP2, band interpolation and Boltzmann transport, 3 runs (12 atoms, 4 bands): from 2 s (40 irreducible k-points) to 3 s (189 irreducible k-points) on 4 vCPUs (Intel Xeon), summing to 7 s.", "Together these used 40 vCPU-minutes."]}}